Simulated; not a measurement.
{"material": "amorphous Ge₁₇Se₇₄Te₉", "nominal_atomic_percent": {"Ge": 17.0, "Se": 74.0, "Te": 9.0}, "how_its_cells_were_made": "A learned potential (a NEP) cooled 6 melts of about 100 atoms (starting temperature 1200 K) at 0.7 K/ps, under 0.3 GPa, and another, PET-MAD, annealed them. VASP, in r²SCAN+rVV10 without spin, then relaxed each glass's atoms and volume at 0 K. The melts were cooled under a load, which was chosen to bring six trial glasses near their measured densities. So fast a quench leaves more disorder than a real glass has, and the composition may really crystallise or unmix.", "cells": 6, "density": {"method": "The volume that VASP's r²SCAN+rVV10 gave after the learned potential's quench.", "known_error": "It was about 4% under the measured density in 32 chalcogenide glasses and films.", "g_per_cm3": 4.37}, "thermal_conductivity": {"method": "Calculated by the harmonic theory of Allen and Feldman, in r²SCAN+rVV10 without spin, by our plane-wave PAW DFT code. That relaxed each cell's atoms again at its volume, to 0.003 eV/Å, and found its force constants by perturbation theory, at 300 eV and Γ. They were interpolated to 4×4×4 wavevectors, with the long-ranged forces of the Born charges. Those forces are left out in cell 6, and the levels there are smeared by 0.05 eV. A mode's diffusivity sums its couplings to the others by the heat flux, and we gave that sum's delta function a Gaussian's standard deviation of 0.36 to 0.37 meV, which is four spacings of the lower half of the modes. The modes have Bose–Einstein statistics, and the structure is frozen at every temperature. Anharmonicity, the long free paths of sound waves, any electrons' heat and a film's interfaces are left out.", "known_error": "It usually reads low, and it failed its check on changes. For about 35 chalcogenide glasses and films at room temperature, it gave a median of about 0.75 of the measured value, and 0.6 to 1.15 for eight in ten. Most bulk selenides read about 0.7, as did Ge₂Sb₂Te₅, the best-measured film, while one laboratory's films and two Te-rich glasses mostly read high. It followed the changes among bulk Ge–Ga–Se glasses, but among like tellurides it did worse than assuming none. Other temperatures are unchecked, and many such glasses soften or crystallise below 600 K.", "numerical_tests": "In tests on about ten chalcogenide cells, another k-point moved the value at 300 K by up to 4%, and the recommended 500 eV by about 1% at most. Leaving out the Born charges' forces lowered it by 2 to 6%. VASP's force constants, with our own sum, gave 7% more in one cell. Twice the atoms moved GeSe₂'s by −1 ± 3%.", "cautions": ["Some of these results are doubtful; see the notes after them."], "at_300_k_w_per_m_k": 0.128, "its_standard_error_over_the_cells": 0.002, "by_cell_at_300_k_w_per_m_k": {"1": 0.127, "2": 0.118, "3": 0.133, "4": 0.125, "5": 0.134, "6": 0.132}, "thermal_diffusivity_at_300_k_mm2_per_s": 0.102, "by_temperature_w_per_m_k": {"100 K": 0.118, "150 K": 0.124, "200 K": 0.126, "250 K": 0.128, "300 K": 0.128, "400 K": 0.129, "500 K": 0.129, "600 K": 0.13}, "notes_on_the_results": {"cautions": ["In cell 6, some interpolated modes away from Γ are imaginary, and are left out.", "Cell 6: Its response to a field was very uneven, or off by over 10% by the program's estimate, so it was run again without the field."]}}, "minimum_thermal_conductivity": {"method": "Cahill and Pohl's formula, for comparison, with the speeds of sound from Voigt's averages of VASP's r²SCAN+rVV10 elastic constants. For those a learned potential proposed how the ions follow a strain.", "known_error": "It reads high. For about 35 chalcogenides, the value at 300 K was a median 1.3 times the measured one, and 1.1 to 2.1 for eight in ten. Such cells' Young's moduli average about 14% under the measured ones, so the speeds are probably a little low.", "longitudinal_and_transverse_speeds_km_per_s": [2.03, 1.09], "at_300_k_w_per_m_k": 0.23, "at_high_temperature_w_per_m_k": 0.24}, "thermodynamics": {"method": "Our harmonic sums over the same r²SCAN+rVV10 modes of our DFT code, at constant volume.", "known_error": "They weren't checked against measurements. They leave out anharmonicity, expansion, the glass transition and the configurational entropy.", "heat_capacity_j_per_g_k": {"100 K": 0.214, "150 K": 0.252, "200 K": 0.272, "250 K": 0.282, "300 K": 0.288, "400 K": 0.294, "500 K": 0.297, "600 K": 0.299}, "vibrational_entropy_at_300_k_j_per_k_and_mole_of_atoms": 42.7, "zero_point_energy_mev_per_atom": 25.9}, "vibrations": {"method": "Our sums over the same harmonic r²SCAN+rVV10 modes and Allen–Feldman diffusivities of our DFT code, with the cells pooled. A participation ratio is 1 where all atoms share a mode's energy equally.", "known_error": "They weren't checked against measurements. In four cells of various glasses, VASP's wavenumbers agreed within about 5 cm⁻¹ (root mean square). So small a cell describes the lowest band poorly, and overstates a localised mode's participation ratio.", "columns": ["per cent of the modes", "their mean diffusivity in mm²/s", "per cent of the conductivity at 300 K", "their mean participation ratio at Γ", "per cent of the infrared intensity at Γ, by the Born charges of cells 1, 2, 3, 4 and 5"], "by_wavenumber_per_cm": {"0 to 20": [3.6, 0.396, 14.7, 0.4, 0.2], "20 to 40": [9.7, 0.255, 25.5, 0.47, 1.2], "40 to 60": [11.2, 0.183, 21.2, 0.45, 2.6], "60 to 80": [11.1, 0.138, 15.7, 0.44, 3.1], "80 to 100": [9.9, 0.092, 9.3, 0.39, 4.2], "100 to 120": [9.1, 0.064, 5.9, 0.34, 4.5], "120 to 140": [5.5, 0.037, 2.0, 0.23, 3.4], "140 to 160": [1.3, 0.011, 0.1, 0.11, 2.2], "160 to 180": [1.6, 0.009, 0.1, 0.06, 2.7], "180 to 200": [5.4, 0.01, 0.5, 0.1, 4.1], "200 to 220": [4.5, 0.009, 0.4, 0.08, 4.6], "220 to 240": [3.7, 0.007, 0.2, 0.07, 6.3], "240 to 260": [7.4, 0.022, 1.5, 0.13, 25.2], "260 to 280": [7.8, 0.025, 1.8, 0.14, 18.5], "280 to 300": [5.2, 0.017, 0.8, 0.1, 10.3], "300 to 320": [2.9, 0.014, 0.3, 0.08, 7.1], "320 to 340": [0.1, 0.001, 0.0, 0.04, 0.1]}}, "dielectric_response": {"method": "Perturbation theory in r²SCAN+rVV10 by our DFT code, on one shifted k-point, with the ions' part from the harmonic modes at Γ. One soft mode can dominate that part in a cell, so these are medians over cells 1, 2, 3, 4 and 5.", "known_error": "These weren't checked against measurements, and defect levels in a quenched cell's gap can inflate them. In 99 chalcogenide cells the electronic constant was a median 6% above that of a method in VASP, and the static one 9%. In cells 1 and 3, the program warned that the k-points may be too few for this response.", "electronic_dielectric_constant": 7.88, "static_dielectric_constant": 12.6, "mean_born_charges_e": {"Ge": 2.4, "Se": -0.65, "Te": 0.74}}, "run_times": ["r²SCAN+rVV10 relaxation, perturbation theory with a field and Allen–Feldman sums in our DFT code, 6 runs (100 atoms): 873 to 1,470 s each on 16 vCPUs (AMD EPYC).", "r²SCAN+rVV10 relaxation, perturbation theory and Allen–Feldman sums in our DFT code (100 atoms): 1,033 s on 16 vCPUs (AMD EPYC)."]}